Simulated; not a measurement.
{"material": "amorphous Si₅₇Sr₂₂Zr₁₅Al₆ oxide", "nominal_atomic_percent": {"Al": 2.18, "O": 63.64, "Si": 20.73, "Sr": 8.0, "Zr": 5.45}, "how_its_cells_were_made": "The learned potential PET-MAD-S 1.6 cooled 6 melts of about 100 atoms (starting temperature 4000 to 4200 K) at 89 to 92 K/ps, with its pressure corrected to DFT's, to 45% of their starting temperature, and then to 300 K in a few ps. VASP, in r²SCAN+rVV10 without spin, then relaxed each glass's atoms and volume at 0 K. Springs kept the hot anions from pairing. So fast a quench leaves more disorder than a real glass has, and the composition may really crystallise or unmix.", "cell": "Number 1 of 6. One cell's values scatter about the glass's.", "atoms_in_the_cell": {"Al": 2, "O": 65, "Si": 21, "Sr": 8, "Zr": 6}, "structure": {"method": "A learned potential's quench, last relaxed in r²SCAN+rVV10 by our DFT code.", "cubic_cell_side_angstrom": 11.196, "positions_angstrom": {"Al": [[3.21, 4.5, 3.34], [0.73, 6.65, 6.2]], "O": [[9.13, 6.3, 9.18], [9.09, 10.09, 10.93], [6.35, 2.83, 11.13], [9.33, 4.99, 3.01], [10.84, 10.67, 3.85], [7.04, 9.12, 9.31], [6.3, 9.35, 0.63], [1.16, 10.95, 6.74], [3.3, 1.18, 5.96], [5.11, 7.56, 10.16], [9.29, 1.84, 4.49], [1.27, 8.25, 5.75], [4.54, 0.98, 1.6], [3.12, 3.4, 7.32], [2.42, 10.3, 4.55], [8.45, 10.84, 3.26], [0.47, 2.19, 10.7], [2.08, 1.88, 1.74], [3.92, 10.13, 10.61], [9.09, 7.21, 4.33], [7.68, 1.87, 7.0], [10.42, 1.33, 2.14], [0.57, 2.11, 7.76], [7.64, 7.32, 11.06], [4.84, 8.08, 2.47], [8.85, 4.92, 0.17], [3.76, 2.56, 10.84], [4.19, 5.88, 3.66], [10.55, 7.1, 7.12], [9.94, 0.41, 6.89], [6.86, 5.9, 1.95], [6.99, 4.56, 4.12], [2.1, 4.44, 9.35], [2.65, 10.09, 1.9], [8.94, 2.06, 11.15], [7.17, 0.84, 1.42], [0.38, 10.62, 0.87], [7.8, 3.24, 2.05], [4.02, 3.66, 2.01], [2.0, 7.85, 3.33], [4.3, 5.6, 8.33], [5.91, 10.34, 3.15], [2.94, 3.56, 4.76], [5.34, 2.75, 5.84], [7.67, 10.45, 6.38], [1.18, 1.39, 4.48], [6.26, 7.3, 4.68], [11.0, 6.88, 2.41], [8.33, 0.14, 8.85], [4.51, 10.13, 7.91], [6.4, 5.18, 7.01], [2.84, 0.71, 9.03], [2.04, 7.11, 0.8], [7.99, 7.44, 7.05], [6.71, 5.35, 9.65], [9.51, 8.92, 8.56], [5.36, 3.3, 8.8], [0.06, 5.73, 4.82], [1.97, 5.78, 7.02], [1.76, 5.2, 2.6], [3.92, 8.23, 5.04], [5.4, 0.82, 9.58], [6.63, 1.42, 4.04], [0.03, 11.12, 9.22], [8.8, 4.36, 5.86]], "Si": [[7.6, 2.26, 0.79], [1.46, 6.76, 2.23], [9.27, 7.39, 8.03], [6.42, 8.33, 10.61], [2.85, 4.88, 8.0], [10.2, 6.22, 3.67], [8.5, 9.86, 9.47], [5.77, 4.82, 8.44], [4.17, 10.97, 9.23], [5.25, 2.33, 10.08], [3.6, 2.25, 1.33], [6.98, 0.33, 2.94], [9.76, 0.65, 3.48], [0.13, 0.54, 7.75], [3.76, 2.8, 5.91], [2.37, 8.65, 4.66], [4.82, 7.33, 3.91], [8.32, 0.43, 7.25], [1.94, 0.41, 5.48], [8.11, 5.88, 10.39], [7.68, 4.75, 2.64]], "Sr": [[5.41, 11.07, 5.7], [1.7, 9.16, 10.79], [4.56, 6.03, 0.86], [11.05, 3.26, 5.56], [9.85, 9.32, 5.65], [5.43, 7.95, 7.65], [10.66, 3.76, 1.1], [7.52, 8.25, 2.43]], "Zr": [[4.58, 10.13, 1.47], [7.67, 5.98, 5.61], [10.33, 0.56, 11.04], [1.24, 0.18, 2.53], [1.85, 2.41, 9.38], [7.42, 2.82, 5.27]]}}, "density": {"method": "The volume that VASP's r²SCAN+rVV10 gave after the learned potential's quench.", "known_error": "It was 4% from the measured density (root mean square) in 45 oxide glasses and dense films.", "g_per_cm3": 3.47}, "thermal_conductivity": {"method": "Calculated by the harmonic theory of Allen and Feldman, in r²SCAN+rVV10 without spin, by our plane-wave PAW DFT code. That relaxed the cell's atoms again at its volume, to 0.003 eV/Å, and found its force constants by perturbation theory, at 500 eV and Γ. They were interpolated to 4×4×4 wavevectors, with the long-ranged forces of the Born charges. A mode's diffusivity sums its couplings to the others by the heat flux, and we gave that sum's delta function a Gaussian's standard deviation of 1.3 meV, which is four spacings of the lower half of the modes. The modes have Bose–Einstein statistics, and the structure is frozen at every temperature. Anharmonicity, the long free paths of sound waves, any electrons' heat and a film's interfaces are left out.", "known_error": "It usually reads low, and it failed its check on films. For about 55 bulk oxide glasses at room temperature, it gave a median 0.8 of the measured value, and 0.65 to 1.1 for eight in ten. About a quarter of those were measured as diffusivities, which we multiplied by our own heat capacities. For 19 oxide and nitride films the median was 0.8 too, but that range was 0.5 to 1.6, and it predicted the changes between one laboratory's films no better than assuming none. In–Zn and In–Ga–Zn oxides read 0.45 to 0.75, and no oxide of Hf or Zr could be checked. Other temperatures are nearly unchecked, and the cold values can be much lower still, as Si₃N₄'s was at 100 K.", "cautions": ["Some of these results are doubtful; see the notes after them."], "at_300_k_w_per_m_k": 0.719, "along_x_y_and_z_at_300_k_w_per_m_k": [0.798, 0.716, 0.643], "by_temperature_w_per_m_k": {"100 K": 0.383, "150 K": 0.515, "200 K": 0.606, "250 K": 0.671, "300 K": 0.719, "400 K": 0.784, "500 K": 0.825, "600 K": 0.851}, "notes_on_the_results": {"cautions": ["In this cell, some interpolated modes away from Γ are imaginary, and are left out."]}}, "dielectric_response": {"method": "Perturbation theory in r²SCAN+rVV10 by our DFT code, on a shifted 2×2×2 mesh, with the ions' part from the harmonic modes at Γ. One soft mode can dominate that part in a cell.", "known_error": "These weren't themselves checked against measurements. In 356 oxide cells both constants were a median 2% above those of a method in VASP, whose static constant erred by about 25% against measured oxides. That one was 1.6 to 1.8 times too high for five of nine films with much La or Zr, and only 0.4 to 0.6 of the four highest measured constants, those of Nb₂O₅, SrTa₂O₆, LaLuO₃ and a bismuth borate.", "electronic_dielectric_constant": 2.81, "static_dielectric_constant": 14.6, "mean_born_charges_e": {"Al": 2.78, "O": -1.87, "Si": 3.25, "Sr": 2.51, "Zr": 4.64}}, "run_times": ["r²SCAN+rVV10 relaxation, perturbation theory with a field and Allen–Feldman sums in our DFT code (102 atoms): 460 s on 16 vCPUs (AMD EPYC)."]}